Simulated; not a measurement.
{"property": "formation energy and charge levels of a defect in a 2D semiconductor or insulator", "host": "monolayer WS₂ (2H)", "formula": "WS2", "defect": "Te on a site of S", "symbol": "Te_S", "series": ["Atoms on a site of S, in monolayer WS₂, with what is put in changing", "Monolayers with Te on the site of an anion, with the host changing", "Te_S in monolayer WS₂, with the biaxial strain changing"], "method": "Plane-wave PAW DFT in our DFT code, on a free-standing monolayer that repeats only in its plane, with no symmetry and no vibrations. r²SCAN+rVV10 made 63 rough relaxations in a cell of 48 sites at one k-point, from different sites, remade bonds, random moves and net spins, and from the lowest neutral shapes among 120 relaxations in the learned potential PET-MAD and in another. r²SCAN+rVV10 relaxed the lowest few at each charge in the main cell of 108 sites at Γ, and HSE06, which has no dispersion here, relaxed the lowest few of those, and each charge's shape at the next. r²SCAN+rVV10 also tried HSE06's lowest. rev-vdW-DF2 relaxed only r²SCAN+rVV10's lowest, or failing that HSE06's. Each of these three functionals has its own lattice, which is held. Forces were brought under 0.025 eV/Å. The charges from −2 to +2 were tried. The screened hybrid is a single point on HSE06's structure. It is r²SCAN with a share of exact exchange that follows the sheet's calculated screening, from 7% at short range to 100% at long range. Spin–orbit coupling is only in the values that name it, which are single points with any moment along the normal. Each listed charge's lowest state in the main cell was tested by our DFT code's search for lower electronic states. A charged cell is corrected to a lone defect by our own form of the dielectric-slab correction (after Komsa and others, Phys. Rev. X 4, 031044), with r²SCAN+rVV10's static polarisabilities and the far atoms' potentials. The large cell has 243 sites.", "lab_check_and_known_error": "This kind missed its lab check for levels, sites and ionisation energies, and passed it for the type of doping. The levels were measured by tunnelling in Mo and W dichalcogenides on substrates, while these sheets are free, and are themselves uncertain by 0.1 to 0.35 eV. With spin–orbit shifts added, HSE06's one-electron levels missed 21 measured depths by 0.30 eV on average (14% of the gap, against a mark of 10%), mostly by being shallower, and ordered 87% of clearly different pairs rightly. Its charge transition levels missed 12 by 0.29 eV (15%), the screened hybrid's by 0.27 (14%), and both ordered only 55% rightly. HSE06 had the measured type of doping in 24 of 26 cases, and the site, shape or spin in 10 of 14, some of them measured on thicker crystals, and two hosts' ionisation energies missed by 3% on average. Before doubtful measurements were set aside those were 25 of 29, 10 of 15 and, for three hosts, 6%. No formation energy was checked against a measurement. In r²SCAN+rVV10, and mostly in Mo and W dichalcogenides, a cell about twice as large moved formation energies and levels by 0.02 eV on average (under 1% of the mean energy or gap), though a shallow carrier's can move by 0.2. In that functional VASP repeated 49 formation energies to 0.02 eV on average (0.7% of their mean size), and 99 levels to under 0.01 eV (0.3% of the gap). In 59 cases from across this kind, a search with three times the starts found an HSE06 state that was over 0.1 eV lower (4% of a typical gap) at 10 of 195 charges, by up to 0.85 eV, though at none in a Mo or W dichalcogenide.", "definitions": "A defect counts as named while its guests stay near their sites and no other atom leaves its own by most of a bond. Other defects of the same atoms, such as swaps, weren't searched in full. Charge transition levels are thermodynamic, between the lowest shapes and spins found at each charge, and include the weakly screened energy of charging a sheet in vacuum. Of the band gaps, only the screened hybrid's and G₀W₀'s have that energy too, so a level just beyond another method's edge (a negative depth) can be inside a free sheet's gap. The screened hybrid's depths can be a few tenths of an eV too large, as its gap is mostly wider than G₀W₀'s and lacks spin–orbit coupling. A substrate or a dielectric would narrow the gap, and make donors and acceptors shallower. A carrier spreads over the cell if its mean weight on the outer half of the atoms is over 60% of that on all. A charge that is only such a carrier isn't counted, and a method that doesn't hold a charge has no value for its levels. A defect that is positive at mid-gap acts as a donor, and one that is negative as an acceptor, while a neutral one may still be a deep trap. There two charges are given where a level lies within 0.1 eV, and a neutral defect's spread carrier counts as given up. The screening length is 2π times the in-plane polarisability. One-electron levels are Kohn–Sham eigenvalues above that method's valence band, aligned by the far atoms with no charge correction. They're among the ten bands on either side of the last filled one, less those that spread over the cell. Without spin or spin–orbit coupling each holds two electrons. HSE06's solid reservoirs have r²SCAN+rVV10's cells, which are scaled to its own minimum unless they hold layers, chains or molecules. In a limit that is rich in one of the host's elements, the monolayer sets the other's, and no further compound is considered. A method in which the monolayer is unstable against its elements has no such limits. Heights count from the bent sheet, and nearest atoms are in Å from the defect's middle, with z along the normal. Moments are Hirshfeld's. A small v is a vacancy.", "notes": ["At the charge +2, r²SCAN+rVV10 didn't hold a further hole at the defect.", "At the charge +1, r²SCAN+rVV10 didn't hold a further hole at the defect.", "At the charge -1, r²SCAN+rVV10 didn't hold a further electron at the defect.", "At the charge -2, r²SCAN+rVV10 didn't hold a further electron at the defect."], "host_values": {"lattice_constants_Å": {"HSE06": [3.159], "r²SCAN+rVV10": [3.17], "rev-vdW-DF2": [3.173]}, "bonds_in_HSE06_Å": {"W–S": [2.4]}, "band_gap_eV": {"HSE06": 2.36, "screened hybrid": 2.93, "r²SCAN+rVV10": 1.97, "rev-vdW-DF2": 1.86, "r²SCAN+rVV10 with spin–orbit coupling": 1.71, "G₀W₀ from r²SCAN, on HSE06's structure": 2.7}, "valence_band_from_the_vacuum_eV": {"HSE06": -6.11, "screened hybrid": -6.43, "r²SCAN+rVV10": -5.95, "rev-vdW-DF2": -5.93, "r²SCAN+rVV10 with spin–orbit coupling": -5.72}, "static_screening_length_in_r²SCAN+rVV10_Å": 37.7, "formation_energy_eV_per_formula_unit": {"HSE06": -2.74, "r²SCAN+rVV10": -2.55, "rev-vdW-DF2": -2.49}}, "formation_energy_when_neutral_eV": {"from solid Te (P3_121) and α-S": {"HSE06": 1.28, "r²SCAN+rVV10": 1.37, "rev-vdW-DF2": 1.34, "r²SCAN+rVV10 in the large cell": 1.37}, "on the two limits": "They are lower bounds, since a guest's own compounds with the host's elements may form first, which can raise them by several eV.", "W-rich, with Te from solid Te (P3_121)": {"HSE06": -0.09, "r²SCAN+rVV10": 0.1, "rev-vdW-DF2": 0.1}, "S-rich, with Te from solid Te (P3_121)": {"HSE06": 1.28, "r²SCAN+rVV10": 1.37, "rev-vdW-DF2": 1.34}}, "charge_with_the_Fermi_level_at_mid_gap": {"HSE06": "0", "screened hybrid": "0", "r²SCAN+rVV10": "0", "rev-vdW-DF2": "0"}, "charges_stable_within_the_gap": {"HSE06": [0], "screened hybrid": [0]}, "charge_transition_levels": [], "agreement_of_the_methods": "HSE06, r²SCAN+rVV10 and rev-vdW-DF2 agree on the sign of the formation energy from the elements, and span 0.09 eV, or 7% of the largest. HSE06, screened hybrid, r²SCAN+rVV10 and rev-vdW-DF2 agree on its charge at mid-gap.", "states": [{"charge": 0, "method": "HSE06", "net_spin_μB": 0, "structure": "One Te lies 0.44 Å outwards from a site of S, with 3 W at 2.71 Å.", "Bader_charges_e": ["Te -0.17"], "one_electron_levels_in_the_gap_eV": {"HSE06": [], "r²SCAN+rVV10 with spin–orbit coupling": []}, "nearest_atoms": ["Te 0.00 0.00 2.05", "W 0.00 -1.86 0.09", "W -1.61 0.93 0.09", "W 1.61 0.93 0.09", "S 0.00 0.00 -1.41", "S 1.61 -2.78 1.61", "S 3.22 0.00 1.61", "S -1.61 2.79 1.61", "S 1.61 2.79 1.61", "S -3.22 0.00 1.61", "S -1.61 -2.78 1.61"]}], "run_times": ["r²SCAN+rVV10 single point in our DFT code (48 atoms): 13 s on 4 vCPUs (AMD EPYC).", "r²SCAN+rVV10 rough relaxations of the search, up to eight in turn, in our DFT code, 14 runs (48 atoms): 19 to 1,160 s each on 4 vCPUs (AMD EPYC, Intel Xeon).", "relaxations with a learned potential, and not DFT (48 atoms): 3 s on one shared H100.", "relaxations with the learned potential PET-MAD, and not DFT (48 atoms): 56 s on 16 vCPUs (Intel Xeon).", "r²SCAN+rVV10 single point in our DFT code, 3 runs (108 atoms): 21 to 27 s each on 16 vCPUs (AMD EPYC).", "r²SCAN+rVV10 relaxation in our DFT code, 9 runs (108 atoms): 32 to 158 s each on 16 vCPUs (AMD EPYC, Intel Xeon).", "HSE06 single point in our DFT code (108 atoms): 15 s on one H200.", "HSE06 relaxation in our DFT code (108 atoms): 14 s on one H200.", "HSE06 search for a lower electronic state in our DFT code (108 atoms): 38 s on one H200.", "r²SCAN+rVV10 search for a lower electronic state in our DFT code (108 atoms): 152 s on 16 vCPUs (AMD EPYC).", "screened hybrid single point in our DFT code (108 atoms): 20 s on one H200.", "screened hybrid single point with a search for a lower electronic state in our DFT code (108 atoms): 31 s on one H100.", "rev-vdW-DF2 single point in our DFT code (108 atoms): 19 s on 16 vCPUs (AMD EPYC).", "rev-vdW-DF2 relaxation with a search for a lower electronic state in our DFT code (108 atoms): 33 s on 16 vCPUs (AMD EPYC).", "r²SCAN+rVV10 spin–orbit single point in our DFT code (108 atoms): 9 s on one H200.", "r²SCAN+rVV10 spin–orbit single point with a search for a lower electronic state in our DFT code (108 atoms): 18 s on one H200.", "r²SCAN+rVV10 single point in our DFT code (243 atoms): 12 s on one H100.", "r²SCAN+rVV10 relaxation in our DFT code (243 atoms): 16 s on one H200."]}